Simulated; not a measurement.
{"material": "amorphous SiO₂/largely crystalline HfO₂ with an oxide layer of 75% Sm and 25% Ga", "family": "dipole layers between amorphous silica and largely crystalline hafnia", "design": {"dopant": "Sm", "codopant": "Ga", "share": 25}, "added_cations_1e14_per_cm2": {"Ga": 1.81, "Sm": 5.44}, "method": "Learned potentials made this structure. NEP89 quenched the two films, and PET-MAD relaxed them, and then, with every mass set to 25 u, melted the middle of the stack at 5000 K, held it at 3200 K for 4.5 ps, cooled it to 1400 K in 9 ps and then to 100 K, and relaxed it. r²SCAN in our DFT code at 500 eV (PAW, Γ point, dipole correction) then relaxed it for up to 12 steps, towards 0.12 eV/Å. Atoms tagged 0 stayed where the potentials put them, and those tagged 2 moved as one body. The undoped stacks' and crystalline oxides' values were calculated beforehand in our DFT code, with the same PAW files. A threshold shift is the vacuum step of a blank, which is the same stack with a layer of HfO₂, less this stack's. The learned potential is poor for open 4f shells, so it melted Y in place of Sm, and only the DFT relaxation tells the two apart. There Sm is trivalent, with its 4f electrons held in the core, so their levels are left out of the gap.", "check_against_measurements": "This method missed its check: for six elements, differences between mean shifts were 0.32 V off, where 0.25 was allowed and predicting no change gives 0.44. That supports a large change's direction, and not its size. The other quantities are unchecked. No measured shift was compared for Ga. No measured shift was compared for Sm.", "limits": "There is no silicon channel, gate metal or fixed charge, and the layer was put at the interface by hand. The potentials have no explicit long-range electrostatics. PET-MAD's energies favour large dipoles more than r²SCAN's do, so it probably exaggerates differences between layers. The slab's free faces can set its gap. The melt's height is fixed by an assumed volume for each oxide, which the added thickness mostly repeats.", "note": "This is one small glass. Its step scatters from glass to glass by 0.6 to 1.2 V, depending on the layer, so only the mean of many is a prediction. A state's shares are as our DFT code divides it among the atoms, and another division would give other shares.", "caution": "Some of these results are doubtful; see the notes after them.", "zero_of_the_shifts": "The blank only adds HfO₂ to HfO₂, which should shift nothing, yet its vacuum step lies 0.26 ± 0.05 V from that of the stack with no layer, for an unknown cause. So the zero of these shifts is unsure by about that much, and those from the blank were mostly more negative than the measured ones.", "threshold_shift_of_all_cells_V": {"mean": -0.354, "standard_error": 0.072, "cells": 126, "mean_from_the_stack_with_no_layer": -0.102}, "r2SCAN": {"vacuum_step_hafnia_less_silica_eV": -1.261, "slab_gap_eV": 4.25, "highest_filled_state_shares": {"O": 0.95, "Si": 0.0, "Hf": 0.04, "Sm": 0.0, "Ga": 0.0}, "lowest_empty_state_shares": {"O": 0.52, "Si": 0.02, "Hf": 0.25, "Sm": 0.1, "Ga": 0.11}, "threshold_shift_V": -0.667, "largest_force_left_eV_per_angstrom": 0.1, "dopants": {"Ga": {"effective_coordination_number": 3.9, "oxygen_bond_angstrom": 1.844, "share_of_its_oxygens_on_Si": 0.12, "share_of_its_oxygens_on_Hf": 0.75}, "Sm": {"effective_coordination_number": 5.1, "oxygen_bond_angstrom": 2.313, "share_of_its_oxygens_on_Si": 0.42, "share_of_its_oxygens_on_Hf": 0.54}}, "Si_O_Si_bridges": 43, "oxygens_on_one_Si": 10, "O_O_bonds": 0}, "structure_from_the_learned_potentials": {"cell_angstrom": [10.5, 10.5, 29.0], "elements": "O O O O Si O O Si Si Si O O Si O O O O Si Si O O O O O Si Si O Si O O O O O Si Si Si O Si Si Si Si O O O O O O Si O O O O O O O O O O Si Si Si O O Si O O Si O O O Si O O O O O Hf O O Hf O O O O Hf O O O O O O O Hf O Hf O Hf O O Hf O O Hf Hf Hf Hf O Hf Hf O O Hf O O Hf O O O O O O Hf Hf O Hf O O O O O Hf Hf Hf O O Hf O Hf O O Hf O O O O Sm O O Sm Sm O Ga O O O Ga O O O Sm O Sm O Sm", "tags": "10110100000110001001000101100101011111111000110110010101111011101001000121111222212212211111221112221112111221121212212121112112121222221221122211111111111111111111", "positions_angstrom": [[1.749, 5.695, 10.609], [8.428, 9.501, 7.295], [1.308, 2.652, 9.4], [4.079, 0.996, 16.458], [6.46, 1.243, 5.819], [8.714, 8.019, 11.732], [7.334, 5.438, 5.536], [0.918, 10.482, 6.333], [5.293, 10.36, 8.063], [8.407, 6.592, 5.994], [3.147, 2.494, 5.902], [2.312, 5.302, 15.773], [8.536, 9.119, 10.475], [2.041, 4.934, 5.872], [6.105, 4.55, 7.785], [6.341, 0.931, 7.411], [5.122, 10.268, 9.665], [0.314, 2.493, 8.146], [7.405, 8.448, 7.991], [1.548, 0.175, 9.908], [0.814, 1.424, 7.055], [8.409, 8.034, 5.164], [5.873, 8.886, 7.602], [5.27, 5.236, 10.033], [0.693, 5.272, 6.74], [5.136, 10.115, 11.281], [5.311, 1.191, 11.776], [3.574, 0.929, 5.947], [9.287, 2.164, 8.539], [5.017, 2.708, 9.607], [3.861, 0.274, 7.423], [3.716, 9.623, 11.944], [2.281, 0.068, 5.435], [0.944, 9.389, 9.166], [1.489, 6.049, 12.188], [1.711, 6.606, 16.512], [5.905, 3.671, 11.968], [1.012, 6.59, 9.495], [8.765, 1.624, 10.042], [9.169, 6.453, 11.295], [3.136, 8.54, 13.093], [7.872, 6.982, 7.486], [10.147, 10.115, 5.384], [5.003, 0.852, 5.149], [8.097, 0.173, 10.432], [1.699, 8.05, 9.623], [0.218, 3.897, 7.404], [5.938, 2.432, 10.932], [2.054, 1.879, 11.899], [9.927, 5.966, 5.969], [1.153, 6.205, 7.967], [6.289, 9.244, 11.925], [7.592, 0.254, 5.158], [1.936, 7.606, 12.498], [3.555, 4.084, 7.912], [7.478, 2.514, 10.419], [2.31, 5.023, 13.054], [7.815, 5.558, 11.191], [1.17, 1.597, 10.635], [6.264, 4.364, 6.154], [6.212, 5.176, 11.388], [9.945, 9.213, 9.716], [9.911, 6.506, 9.861], [4.898, 4.13, 8.826], [10.067, 1.673, 11.009], [6.743, 2.852, 5.704], [3.355, 4.049, 6.287], [10.316, 6.032, 12.388], [0.94, 9.397, 7.537], [4.732, 4.597, 5.598], [8.635, 9.6, 5.686], [7.454, 8.348, 9.578], [4.5, 9.591, 22.036], [5.851, 4.612, 15.678], [5.888, 6.619, 17.929], [5.901, 4.415, 19.803], [5.409, 2.538, 15.927], [7.268, 0.845, 23.796], [1.97, 9.59, 21.83], [0.728, 2.592, 23.418], [7.268, 7.847, 23.807], [8.455, 7.55, 20.132], [7.268, 4.34, 23.802], [4.825, 4.346, 23.844], [1.511, 9.486, 19.688], [4.825, 7.84, 23.847], [4.504, 2.594, 22.031], [8.207, 9.906, 18.066], [0.449, 9.862, 17.937], [5.562, 9.624, 18.019], [3.114, 4.219, 20.278], [8.392, 0.832, 20.228], [5.973, 2.592, 23.424], [9.747, 9.591, 22.039], [4.315, 0.886, 18.483], [0.544, 0.811, 20.07], [7.115, 2.671, 19.618], [4.826, 0.844, 23.847], [7.219, 6.1, 21.847], [5.972, 9.591, 23.428], [0.63, 4.575, 19.869], [2.882, 7.713, 16.831], [4.359, 7.907, 18.386], [0.723, 6.092, 23.42], [1.621, 2.623, 19.739], [9.646, 0.899, 18.549], [0.626, 7.583, 19.843], [3.385, 7.842, 22.316], [5.968, 6.093, 23.428], [8.426, 4.596, 20.18], [0.892, 6.068, 17.831], [8.632, 7.844, 22.329], [0.531, 2.362, 17.988], [7.218, 9.593, 21.843], [6.864, 6.228, 19.711], [4.502, 6.094, 22.028], [10.08, 4.346, 23.849], [5.91, 0.931, 19.796], [2.022, 7.845, 23.794], [8.29, 2.355, 18.13], [9.748, 6.095, 22.035], [2.116, 6.026, 19.724], [6.982, 9.693, 19.677], [3.1, 1.034, 20.135], [3.388, 4.343, 22.312], [3.837, 3.049, 14.717], [8.392, 6.268, 14.829], [1.975, 2.594, 21.83], [6.307, 7.82, 15.643], [2.022, 4.339, 23.787], [7.025, 6.082, 16.327], [3.39, 0.842, 22.313], [8.636, 4.344, 22.327], [10.081, 0.843, 23.847], [9.751, 2.596, 22.035], [0.727, 9.59, 23.42], [8.318, 5.966, 17.941], [8.638, 0.843, 22.324], [2.021, 0.84, 23.784], [3.145, 7.866, 20.088], [9.76, 6.041, 19.335], [1.972, 6.098, 21.834], [10.079, 7.84, 23.851], [7.224, 2.598, 21.841], [6.662, 1.256, 15.304], [2.991, 1.251, 13.626], [3.633, 5.827, 18.425], [5.749, 6.039, 12.644], [7.093, 9.85, 16.198], [4.066, 5.327, 14.176], [5.823, 7.98, 20.001], [4.36, 4.143, 18.822], [8.534, 9.067, 14.679], [3.052, 2.849, 18.196], [1.539, 1.331, 15.266], [9.551, 7.633, 14.942], [4.264, 7.638, 13.78], [2.551, 9.614, 14.158], [0.708, 7.606, 15.616], [1.873, 3.094, 16.339], [5.538, 2.722, 17.994], [6.692, 7.841, 13.446], [3.033, 9.733, 18.318], [1.942, 9.842, 16.274]]}, "structure_after_r2SCAN": {"cell_angstrom": [10.5, 10.5, 29.0], "elements": "O O O O Si O O Si Si Si O O Si O O O O Si Si O O O O O Si Si O Si O O O O O Si Si Si O Si Si Si Si O O O O O O Si O O O O O O O O O O Si Si Si O O Si O O Si O O O Si O O O O O Hf O O Hf O O O O Hf O O O O O O O Hf O Hf O Hf O O Hf O O Hf Hf Hf Hf O Hf Hf O O Hf O O Hf O O O O O O Hf Hf O Hf O O O O O Hf Hf Hf O O Hf O Hf O O Hf O O O O Sm O O Sm Sm O Ga O O O Ga O O O Sm O Sm O Sm", "tags": "10110100000110001001000101100101011111111000110110010101111011101001000121111222212212211111221112221112111221121212212121112112121222221221122211111111111111111111", "positions_angstrom": [[1.763, 5.781, 10.669], [8.428, 9.501, 7.295], [1.315, 2.68, 9.38], [3.982, 1.34, 16.637], [6.46, 1.243, 5.819], [8.751, 8.131, 11.731], [7.334, 5.438, 5.536], [0.918, 10.482, 6.333], [5.293, 10.36, 8.063], [8.407, 6.592, 5.994], [3.147, 2.494, 5.902], [2.286, 5.75, 15.874], [8.533, 9.193, 10.458], [2.041, 4.934, 5.872], [6.105, 4.55, 7.785], [6.341, 0.931, 7.411], [5.126, 10.323, 9.66], [0.314, 2.493, 8.146], [7.405, 8.448, 7.991], [1.57, 0.202, 9.908], [0.814, 1.424, 7.055], [8.409, 8.034, 5.164], [5.873, 8.886, 7.602], [5.256, 5.275, 10.007], [0.693, 5.272, 6.74], [5.144, 10.225, 11.274], [5.344, 1.294, 11.784], [3.574, 0.929, 5.947], [9.287, 2.164, 8.539], [5.059, 2.737, 9.63], [3.861, 0.274, 7.423], [3.72, 9.75, 11.921], [2.281, 0.068, 5.435], [0.946, 9.425, 9.165], [1.49, 6.153, 12.245], [1.727, 7.026, 16.673], [5.945, 3.779, 11.979], [1.019, 6.61, 9.501], [8.777, 1.669, 10.046], [9.179, 6.556, 11.309], [3.152, 8.759, 13.137], [7.872, 6.982, 7.486], [10.147, 10.115, 5.384], [5.003, 0.852, 5.149], [8.074, 0.236, 10.392], [1.685, 8.08, 9.628], [0.218, 3.897, 7.404], [5.993, 2.531, 10.956], [2.092, 2.013, 11.832], [9.927, 5.966, 5.969], [1.153, 6.205, 7.967], [6.328, 9.383, 11.897], [7.592, 0.254, 5.158], [2.02, 7.687, 12.604], [3.555, 4.084, 7.912], [7.534, 2.604, 10.457], [2.222, 5.086, 13.153], [7.791, 5.701, 11.27], [1.186, 1.632, 10.614], [6.264, 4.364, 6.154], [6.173, 5.289, 11.379], [9.941, 9.288, 9.701], [9.914, 6.539, 9.871], [4.898, 4.13, 8.826], [10.087, 1.686, 11.002], [6.743, 2.852, 5.704], [3.355, 4.049, 6.287], [10.322, 6.167, 12.412], [0.94, 9.397, 7.537], [4.732, 4.597, 5.598], [8.635, 9.6, 5.686], [7.474, 8.37, 9.578], [4.456, 10.016, 22.198], [5.85, 4.937, 15.855], [5.917, 7.048, 18.076], [5.878, 4.808, 19.923], [5.33, 2.894, 16.099], [7.225, 1.27, 23.958], [1.927, 10.014, 21.992], [0.685, 3.016, 23.58], [7.225, 8.272, 23.97], [8.404, 7.988, 20.289], [7.225, 4.765, 23.964], [4.782, 4.77, 24.006], [1.47, 9.871, 19.864], [4.781, 8.264, 24.009], [4.46, 3.018, 22.193], [8.191, 10.307, 18.214], [0.423, 10.25, 18.126], [5.55, 10.004, 18.176], [3.097, 4.63, 20.436], [8.359, 1.229, 20.391], [5.93, 3.017, 23.587], [9.703, 10.016, 22.201], [4.293, 1.257, 18.668], [0.518, 1.224, 20.252], [7.072, 3.05, 19.78], [4.783, 1.269, 24.009], [7.176, 6.525, 22.009], [5.928, 10.016, 23.59], [0.612, 4.973, 20.014], [2.918, 8.103, 16.979], [4.35, 8.308, 18.57], [0.68, 6.517, 23.583], [1.598, 3.038, 19.884], [9.626, 1.286, 18.736], [0.593, 7.986, 20.025], [3.342, 8.267, 22.478], [5.924, 6.518, 23.59], [8.392, 5.024, 20.349], [0.927, 6.492, 18.001], [8.589, 8.268, 22.491], [0.502, 2.717, 18.138], [7.175, 10.018, 22.005], [6.837, 6.626, 19.878], [4.459, 6.519, 22.19], [10.037, 4.77, 24.011], [5.889, 1.297, 19.967], [1.978, 8.27, 23.956], [8.258, 2.752, 18.302], [9.705, 6.52, 22.197], [2.107, 6.431, 19.886], [6.975, 10.062, 19.831], [3.088, 1.494, 20.288], [3.345, 4.768, 22.475], [3.805, 3.386, 14.891], [8.459, 6.535, 15.026], [1.932, 3.019, 21.992], [6.327, 8.08, 15.721], [1.978, 4.764, 23.949], [7.032, 6.404, 16.506], [3.347, 1.267, 22.475], [8.593, 4.769, 22.49], [10.038, 1.268, 24.009], [9.708, 3.02, 22.197], [0.683, 10.014, 23.582], [8.335, 6.37, 18.104], [8.595, 1.268, 22.487], [1.978, 1.265, 23.946], [3.103, 8.265, 20.262], [9.741, 6.454, 19.513], [1.929, 6.523, 21.996], [10.036, 8.265, 24.014], [7.18, 3.023, 22.003], [6.518, 1.627, 15.354], [3.061, 1.548, 13.643], [3.656, 6.25, 18.612], [5.63, 6.197, 12.569], [7.078, 10.194, 16.269], [4.033, 5.65, 14.267], [5.777, 8.371, 20.181], [4.323, 4.534, 18.962], [8.582, 9.37, 14.749], [3.007, 3.3, 18.311], [1.501, 1.682, 15.249], [9.564, 7.945, 15.108], [4.346, 7.965, 13.853], [2.551, 9.856, 14.17], [0.71, 8.006, 15.791], [1.743, 3.505, 16.381], [5.505, 3.058, 18.17], [6.747, 7.968, 13.468], [3.018, 10.109, 18.536], [1.952, 10.25, 16.386]]}, "notes_on_the_results": {"known_limit": "Where our DFT code holds a lanthanide's 4f shell in the core, it uses pslibrary's PAW files with an added f projector. That projector was set by agreement with VASP, so a repeat in VASP isn't wholly independent. "}, "run_times": ["melt and quench of 2 cells with the learned potential PET-MAD, 64 runs (164 atoms): 3,313 to 5,301 s each on 4 vCPUs (AMD EPYC, Intel Xeon).", "r²SCAN relaxation in our DFT code, 128 runs (164 atoms): 157 to 1,051 s each on 16 vCPUs (AMD EPYC, Intel Xeon).", "HSE06 single point in our DFT code, 4 runs (164 atoms): 526 to 1,251 s each on 16 vCPUs (AMD EPYC, Intel Xeon)."]}